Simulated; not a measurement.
{"formula": "KCa2ReN4", "space_group": "Pmn2_1", "property": "effective masses", "method": {"name": "r²SCAN without spin–orbit coupling or phonons, as the bare bands' conductivity masses, averaged over each edge's carriers at 300 K", "program": "The DFT code and BoltzTraP2 26.3.1", "known_error": "We have no test on bands as narrow as its holes', whose masses depend strongly on the functional, and whose real carriers often hop as small polarons, while in our tests the electrons' masses of 12 semiconductors were 8% off HSE06's."}, "notes": ["A carrier's mass is the harmonic mean over directions.", "The distance to the next band is the least at one k-point, among the states within 0.1 eV of the edge.", "Coordinates of k are in the reciprocal axes of the conventional cell.", "The remaining notes are on the crystal's structure and ground state.", "The gap in r²SCAN is typically 20 to 30% too narrow, by our tests."], "structure": {"cell": {"a": 8.341, "b": 5.901, "c": 5.7}, "sites": [["K", "2a", 0, 0.2081, 0], ["Ca", "4b", 0.2475, 0.3015, 0.486], ["Re", "2a", 0, 0.803, 0.4642], ["N", "2a", 0, 0.1074, 0.5123], ["N", "2a", 0, 0.7581, 0.1501], ["N", "4b", 0.1825, 0.6783, 0.5838]], "relaxed_in": "r²SCAN", "starting_structure": "a calculated one from the Alexandria database"}, "values": {"electron_mass_mₑ": 2.8, "electron_masses_by_direction_mₑ": {"along b": 1.9, "along c": 2.2, "along a": 12}, "electron_density_of_states_mass_mₑ": 4.9, "effective_density_of_conduction_states_at_300_K_per_cm3": 2.7e+20, "conduction_bottom_at": "near k = (0, 0.47, 0.4)", "distance_to_the_next_conduction_band_eV": 0.0, "hole_mass_mₑ": 9.2, "hole_masses_by_direction_mₑ": {"along a": 7.2, "along c": 8.1, "along b": 16}, "hole_density_of_states_mass_mₑ": 10, "effective_density_of_valence_states_at_300_K_per_cm3": 8e+20, "valence_top_at": "Γ", "distance_to_the_next_valence_band_eV": 0.0}, "ground_state": {"method": "r²SCAN", "program": "dft", "energy_above_hull_meV_per_atom": 0, "magnetic_order": "none"}, "run_times": {"this_property": ["r²SCAN single point with band energies, 3 runs (16 atoms, 36 k-points): from 12 s (bands at 4 k-points) to 27 s (bands at 45 k-points) on 4 vCPUs (AMD EPYC), summing to 52 s.", "r²SCAN single point with band energies, 4 runs (16 atoms, 36 k-points): from 16 s (bands at 212 k-points) to 30 s (bands at 320 k-points) on 16 vCPUs (AMD EPYC), summing to 92 s.", "BoltzTraP2, band interpolation and Boltzmann transport (16 atoms, 10 bands, 492 irreducible k-points): 16 s on 4 vCPUs (AMD EPYC).", "Together these used 29 vCPU-minutes."]}}